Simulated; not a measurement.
{"formula": "Sr2TiPd4Sb3", "space_group": "P-4m2", "property": "magnetocrystalline anisotropy and orbital moments", "method": {"name": "r²SCAN with spin–orbit coupling, in the projected form, by second variation, summed by tetrahedra", "program": "dft", "known_error": "On 20 ferromagnetic metals in our tests, given their measured structures and orders, it had the measured easy direction for 16 and the anisotropy constant within a factor of two for 10, but another order can reverse its sign. r²SCAN has no unique form for spins that can tilt. On 60 random magnets with small cells, in the DFT code but with smearing, older PAW data and coarser k-meshes, the spin–orbit part in its multicollinear form, which we trust less, differed from the projected form's by a median of 21%, and had the other sign for 6. In the projected form, second variation came within 10% of self-consistent runs for 56 of the 58 of those that had both."}, "notes": ["The anisotropy is for 0 K, and includes the dipolar energy. We haven't tested the orbital moments against measurements.", "An element's sites are numbered as they come in the structure.", "The remaining notes are on the crystal's structure and ground state.", "r²SCAN can give a metal moments that are too large, or that the real one lacks, and can choose the wrong order."], "caution": "Some of these results are doubtful; see the notes after them.", "structure": {"cell": {"a": 4.503, "c": 11.102}, "sites": [["Sr", "2g", 0, 0.5, 0.2602], ["Ti", "1a", 0, 0, 0], ["Pd", "1c", 0.5, 0.5, 0.5], ["Pd", "1d", 0, 0, 0.5], ["Pd", "2g", 0, 0.5, 0.8727], ["Sb", "1b", 0.5, 0.5, 0], ["Sb", "2g", 0, 0.5, 0.6327]], "relaxed_in": "r²SCAN", "starting_structure": "a calculated one from the Alexandria database"}, "values": {"anisotropy_constant_MJ_per_m3": -0.051, "anisotropy_energy_meV_per_magnetic_atom": -0.072, "easy_plane_at_right_angles_to": "c", "direction_is_clear_of_the_k_point_error": false, "spin_magnetisation_T": 0.07, "orbital_moments_μB": {"spins along c": {"Ti": -0.015, "Pd3": 0.011}, "spins along a": {"Ti": -0.018, "Pd3": 0.009}}}, "ground_state": {"method": "r²SCAN", "program": "dft", "energy_above_hull_meV_per_atom": 72, "magnetic_order": "ferromagnetic"}, "notes_on_the_results": {"notes": ["Spin–orbit coupling is added to the collinear state by second variation. In r²SCAN the spin moments within atomic spheres are Ti 0.99, Pd3 −0.06, Sb1 −0.03 μB.", "The spins come out lying in the plane at right angles to c. Along c they cost 0.072 meV per magnetic atom more, so K = −0.051 MJ/m³, to within about 0.027 from the k-points and how they are summed. K is too near its error, so which direction is easier isn't settled.", "In meV per magnetic atom, the energy along a less that along c is made of −0.043 from spin–orbit coupling in second variation with smearing, −0.027 from removing the smearing and −0.002 from the dipolar fields between the atoms (without a sample's shape). Half the change in each element's spin–orbit energy is Sr −0.003, Ti −0.022, Pd −0.100, Sb +0.089. That splits what two elements cause together equally between them, and would add up to the first part if second order were exact. The shares leave out what removing the smearing adds, so they are at best a rough guide to which element causes the anisotropy.", "Orbital moments are means over a site's atoms, projected on orthogonalised (Löwdin) atomic orbitals, in second variation, and positive where parallel to the atom's spin.", "The anisotropy field 2|K|/M would be 1.88 T, but no field, magnetic hardness or energy product is given as a value, since K's sign isn't settled.", "The dipolar part is summed over the spin density of the run without spin–orbit coupling. It leaves out each atom's field on itself, taking an atom to be all the points that lie nearest to it. With touching spheres as the atoms, it would be +0.001 meV per magnetic atom, in place of −0.002.", "In its projected form, r²SCAN sees the spin density only along the direction that is being tested, so a tilt of the spins away from that direction has no exchange field.", "The finest k-mesh has 5,832 points. The directions' energies are summed on it by tetrahedra, which have no smearing but converge more slowly with the k-mesh. The density, the spin and orbital moments and the elements' shares have a Gaussian smearing of 0.1 eV. The PAW data and the cutoff, of 429 eV, are the defaults of the DFT code."]}, "run_times": {"this_property": ["r²SCAN single point (10 atoms, 216 k-points, spin-polarised): 30 s on 4 vCPUs (Intel Xeon).", "NumPy and SciPy, dipolar sum over the spin density: 6 s on 4 vCPUs (Intel Xeon).", "r²SCAN single point with force-theorem magnetic anisotropy, continued from the converged state, 2 runs (10 atoms, 216 k-points, spin-polarised): 5.0 min (1,728-point k-mesh for the non-self-consistent bands) and 11 min (5,832-point k-mesh for the non-self-consistent bands) on 4 vCPUs (Intel Xeon).", "Together these used 65 vCPU-minutes."]}}